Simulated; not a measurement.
{"formula": "Cs3OsF7", "space_group": "P4/mbm", "property": "relaxed structure and formation energy", "method": {"name": "r²SCAN", "program": "dft", "known_error": "On oxides and halides in our tests, it missed measured formation enthalpies by 0.07 eV per atom and volumes by 1% on average. Its competing phases and elements may have used any of our builds. Put on one zero, their energies agreed within 0.13 meV per atom in nine of ten, but about one magnetic run in fifty ended in another state."}, "notes": ["A learned potential took the relaxation's first steps, and DFT finished it. No distortion of lower symmetry was looked for, except any that an order of spins or orbitals brings, so the crystal may be unstable against one.", "The values with spin–orbit coupling rest on a further run, with no atom moved and the spins started along c. All the others leave it out.", "The hull is built from a list of measured and predicted phases of these elements, in the same method. Most of those were relaxed by a learned potential and then loosely by DFT, which in a few left the potential's cell as it was.", "In our tests the cohesive energies of 22 transition metals missed by 0.4 eV per atom on average, and a compound carries its elements' errors in proportion.", "A label such as Cs1 counts that element's sites, in the structure's order.", "The formation energy is relative to bcc Cs, hcp Os and F₂ molecules.", "Our list of phases has no other structure of this formula, so none was compared.", "The magnetic orders were compared without spin–orbit coupling, which is strong on Os, and can change which is lowest.", "r²SCAN can choose the wrong magnetic order, or give one to a crystal that really has none."], "caution": "Some of these results are doubtful; see the notes after them.", "structure": {"cell": {"a": 8.517, "c": 6.265}, "sites": [["Cs", "2a", 0, 0, 0], ["Cs", "4h", 0.189, 0.689, 0.5], ["Os", "2d", 0, 0.5, 0], ["F", "2b", 0, 0, 0.5], ["F", "4g", 0.1636, 0.6636, 0], ["F", "8k", 0.3856, 0.8856, 0.218]], "relaxed_in": "r²SCAN", "before_relaxation": {"source": "a calculated one from the Alexandria database", "space_group": "P4/mbm", "cell": {"a": 8.693, "c": 6.395}, "sites": [["Cs", "2a", 0, 0, 0], ["Cs", "4h", 0.1931, 0.6931, 0.5], ["Os", "2d", 0, 0.5, 0], ["F", "2b", 0, 0, 0.5], ["F", "4g", 0.1623, 0.6623, 0], ["F", "8k", 0.3896, 0.8896, 0.2228]]}}, "values": {"formation_energy_eV_per_atom": -2.595, "energy_above_hull_meV_per_atom": 0, "cohesive_energy_eV_per_atom": 4.08, "band_gap_eV": 0.69, "gap_is_direct": false, "least_direct_gap_eV": 0.7, "density_g_per_cm3": 5.28, "volume_Å3_per_atom": 20.66, "magnetic_order": "ferromagnetic", "kind_of_order_is_decided_in_this_method": false, "net_moment_μB_per_formula_unit": 2.0, "formation_energy_with_spin_orbit_eV_per_atom": -2.602, "band_gap_with_spin_orbit_eV": 0.69, "dimensions_of_bonding": 3, "is_polar": false, "nearest_neighbours_Å": {"Os–F": 1.94, "Cs–F": 2.95}, "neighbours": {"Cs1": "6 F (2 at 3.13 and 4 at 3.19 Å) [CsF₆ octahedron; 8 more F at 3.69 Å]", "Cs2": "10 F at 2.95 to 3.19 Å", "Os": "6 F (4 at 1.94 and 2 at 1.97 Å) [OsF₆ octahedron]", "F1": "6 Cs (4 at 3.10 and 2 at 3.13 Å)", "F2": "1 Os at 1.97 Å and 4 Cs (2 at 3.15 and 2 at 3.19 Å)", "F3": "1 Os at 1.94 Å and 3 Cs (1 at 2.95 and 2 at 3.19 Å)"}, "shortest_distances_of_other_pairs_Å": {"Cs–Os": 3.87}, "lowest_mixture_of_other_formulas": [{"formula": "Cs2OsF6", "space_group": "P-3m1", "share_of_atoms": 0.818, "formation_energy_eV_per_atom": -2.537, "structure_is_by_analogy": true}, {"formula": "CsF", "space_group": "Fm-3m", "share_of_atoms": 0.182, "formation_energy_eV_per_atom": -2.856, "structure_is_from": "the Materials Project"}], "energy_above_that_mixture_meV_per_atom": 0}, "notes_on_the_results": {"notes": ["Another state ties with parallel spins, which are shown by convention.", "The lowest orders that were compared lie within 1 meV per magnetic atom of each other, so in this method the crystal would order only below about 10 K, if at all, unless other pairs of spins couple more strongly.", "The relaxed crystal is itself among the listed phases, one from Alexandria.", "The magnetic order is undecided, since the lowest states are too close to rank with confidence.", "The gap depends on the order: in r²SCAN and on the same k-points, another state, with opposed spins and no net moment, has a gap that is 0.06 eV wider.", "The band gap is indirect, from M to Γ. Both edges of the gap belong to the minority spin. The least direct gap within one spin lies at Γ.", "Without a U, the gap in r²SCAN of a compound with moments on an open d shell can be several times too narrow.", "By the formula's charges, its Os has four 5d electrons, and in an octahedron spin–orbit coupling usually leaves such an ion with no moment (J = 0). So the real crystal may well have no moments on Os, and no order of them. In our tests K₂OsBr₆ and Ba₂YIrO₆ kept their moments even with the coupling, though both are really non-magnetic (Warzanowski et al., doi:10.1103/PhysRevB.108.125120, 2023; and Hammerath et al., arXiv:1707.06027, 2017)."]}, "run_times": {"relaxation_and_ground_state": ["The learned potential PET-MAD, first guess at the structure, which DFT may not use (22 atoms): 14 s on 4 vCPUs (AMD EPYC).", "r²SCAN single point, 6 runs (22 atoms): from 11 s (24 k-points, light settings) to 44 s (24 k-points, spin-polarised) on 4 vCPUs, summing to 2.5 min.", "r²SCAN single point, 8 runs (spin-polarised): from 7 s (44 atoms, 18 k-points, light settings) to 17 s (22 atoms, 108 k-points) on 16 vCPUs (AMD EPYC), summing to 93 s.", "r²SCAN relaxation (22 atoms, 54 k-points, spin-polarised, 5 steps): 17 s on 16 vCPUs (AMD EPYC).", "r²SCAN single point with band energies, 3 runs (22 atoms, spin-polarised): from 9 s (24 k-points, bands at 13 k-points) to 24 s (108 k-points, bands at 55 k-points) on 16 vCPUs (AMD EPYC), summing to 43 s.", "r²SCAN+SOC single point with band energies (22 atoms, 24 k-points, bands at 13 k-points): 1.7 min on 16 vCPUs (Intel Xeon).", "Together these used 79 vCPU-minutes."]}}